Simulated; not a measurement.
{"material": "amorphous SiO₂/largely crystalline HfO₂ with an oxide layer of 75% Ho and 25% U", "family": "dipole layers between amorphous silica and largely crystalline hafnia", "design": {"dopant": "U", "codopant": "Ho", "share": 75}, "added_cations_1e14_per_cm2": {"Ho": 5.44, "U": 1.81}, "method": "Learned potentials made this structure. NEP89 quenched the two films, and PET-MAD relaxed them, and then, with every mass set to 25 u, melted the middle of the stack at 5000 K, held it at 3200 K for 4.5 ps, cooled it to 1400 K in 9 ps and then to 100 K, and relaxed it. r²SCAN in our DFT code at 500 eV (PAW, Γ point, dipole correction) then relaxed it for up to 12 steps, towards 0.12 eV/Å. Atoms tagged 0 stayed where the potentials put them, and those tagged 2 moved as one body. The undoped stacks' and crystalline oxides' values were calculated beforehand in our DFT code, with the same PAW files. A threshold shift is the vacuum step of a blank, which is the same stack with a layer of HfO₂, less this stack's. The learned potential is poor for open 4f shells, so it melted Y in place of Ho, and only the DFT relaxation tells the two apart. There Ho is trivalent, with its 4f electrons held in the core, so their levels are left out of the gap.", "check_against_measurements": "This method missed its check: for six elements, differences between mean shifts were 0.32 V off, where 0.25 was allowed and predicting no change gives 0.44. That supports a large change's direction, and not its size. The other quantities are unchecked. No measured shift was compared for Ho. No measured shift was compared for U.", "limits": "There is no silicon channel, gate metal or fixed charge, and the layer was put at the interface by hand. The potentials have no explicit long-range electrostatics. PET-MAD's energies favour large dipoles more than r²SCAN's do, so it probably exaggerates differences between layers. The slab's free faces can set its gap. The melt's height is fixed by an assumed volume for each oxide, which the added thickness mostly repeats.", "note": "This is one small glass. Its step scatters from glass to glass by 0.6 to 1.2 V, depending on the layer, so only the mean of many is a prediction. A state's shares are as our DFT code divides it among the atoms, and another division would give other shares.", "caution": "Some of these results are doubtful; see the notes after them.", "zero_of_the_shifts": "The blank only adds HfO₂ to HfO₂, which should shift nothing, yet its vacuum step lies 0.26 ± 0.05 V from that of the stack with no layer, for an unknown cause. So the zero of these shifts is unsure by about that much, and those from the blank were mostly more negative than the measured ones. This layer's mean shift is negative from the blank and positive from the stack with no layer, so the calculation doesn't show which way it moves a threshold.", "threshold_shift_of_all_cells_V": {"mean": -0.225, "standard_error": 0.073, "cells": 126, "mean_from_the_stack_with_no_layer": 0.042}, "r2SCAN": {"vacuum_step_hafnia_less_silica_eV": -2.168, "slab_gap_eV": 1.29, "highest_filled_state_shares": {"Si": 0.04, "O": 0.95, "Hf": 0.0, "Ho": 0.01, "U": 0.0}, "lowest_empty_state_shares": {"Si": 0.0, "O": 0.1, "Hf": 0.0, "Ho": 0.0, "U": 0.9}, "threshold_shift_V": 0.689, "largest_force_left_eV_per_angstrom": 0.058, "dopants": {"Ho": {"effective_coordination_number": 5.14, "oxygen_bond_angstrom": 2.235, "share_of_its_oxygens_on_Si": 0.4, "share_of_its_oxygens_on_Hf": 0.52}, "U": {"effective_coordination_number": 4.96, "oxygen_bond_angstrom": 2.051, "share_of_its_oxygens_on_Si": 0.27, "share_of_its_oxygens_on_Hf": 0.55}}, "Si_O_Si_bridges": 43, "oxygens_on_one_Si": 10, "O_O_bonds": 0}, "structure_from_the_learned_potentials": {"cell_angstrom": [10.5, 10.5, 30.0], "elements": "Si O Si O O O O O O Si O O Si O O O Si O O O Si O O O Si O O O O O Si O Si Si Si Si Si Si O O O O O Si Si O O O Si O O Si O Si Si O O Si O Si O O O O Si O O O O O Si O O Hf O O O O O O O O Hf Hf O Hf O O Hf O O O O O O O O O Hf Hf Hf Hf Hf Hf Hf O Hf O O O O O Hf Hf Hf Hf O O O Hf O O O Hf O O O Hf O O O O O Hf Hf O O O O Hf O Hf O O O O Ho O U Ho Ho Ho O O O O O O O O O O Ho Ho O O U", "tags": "00101001100001000111111100000101000011100011011011010110011001000110111021122122111211212121211222121211122111121121221122221122221212211212122111111111111111111111111", "positions_angstrom": [[4.132, 8.754, 6.118], [2.688, 8.373, 5.417], [7.046, 8.095, 11.358], [7.721, 10.191, 6.48], [7.043, 9.679, 10.914], [3.812, 10.216, 6.726], [1.936, 1.716, 6.237], [4.068, 2.595, 10.47], [7.857, 7.782, 12.749], [5.612, 3.394, 6.83], [0.353, 2.418, 8.327], [10.269, 0.332, 6.833], [8.254, 7.881, 8.654], [9.495, 2.855, 10.531], [8.756, 3.938, 8.089], [3.432, 5.638, 8.537], [9.342, 2.672, 8.92], [1.969, 0.86, 10.762], [10.44, 6.767, 12.354], [6.178, 3.998, 11.112], [1.136, 7.352, 11.451], [9.852, 7.523, 18.461], [7.768, 5.093, 12.823], [1.284, 6.426, 10.14], [0.407, 1.832, 6.788], [3.043, 1.366, 8.506], [9.001, 9.326, 8.637], [4.945, 4.82, 6.407], [0.233, 7.231, 5.738], [6.706, 6.413, 14.891], [9.237, 6.753, 6.177], [3.32, 7.921, 10.055], [8.638, 3.799, 6.462], [2.546, 6.866, 9.162], [3.883, 5.871, 6.982], [1.753, 7.31, 6.264], [0.048, 7.118, 13.945], [6.941, 3.731, 12.53], [4.459, 10.474, 10.224], [9.83, 2.774, 5.961], [2.514, 5.866, 6.086], [5.71, 3.415, 8.435], [10.212, 0.815, 12.08], [1.112, 0.006, 11.866], [7.04, 8.724, 6.261], [3.773, 5.492, 14.128], [3.999, 0.134, 15.751], [8.46, 1.379, 8.442], [5.587, 2.983, 9.998], [7.908, 2.42, 12.482], [4.424, 7.41, 7.007], [7.763, 6.466, 13.661], [5.634, 8.903, 5.456], [2.733, 6.728, 14.087], [9.536, 2.336, 12.119], [9.16, 6.843, 7.8], [8.917, 5.226, 5.749], [3.346, 1.198, 10.038], [7.887, 7.384, 10.141], [3.354, 1.25, 6.938], [6.888, 8.104, 7.782], [5.979, 3.499, 13.842], [7.098, 3.296, 6.165], [4.581, 2.198, 6.426], [8.854, 0.055, 7.592], [0.943, 8.972, 11.254], [6.449, 1.62, 10.235], [1.863, 7.658, 7.884], [1.262, 6.194, 14.603], [2.456, 7.15, 12.49], [5.916, 0.321, 11.013], [8.114, 7.74, 5.514], [9.153, 1.463, 24.529], [6.937, 1.319, 19.204], [7.506, 6.521, 18.888], [6.344, 1.461, 24.579], [9.154, 4.965, 24.527], [7.972, 8.536, 20.898], [1.414, 3.212, 22.768], [3.909, 8.462, 24.53], [4.517, 8.169, 19.253], [2.133, 6.459, 18.975], [1.131, 8.35, 18.948], [10.448, 10.21, 24.156], [8.17, 3.152, 18.911], [3.896, 3.229, 20.433], [3.904, 1.468, 24.525], [5.712, 2.87, 19.715], [7.781, 1.463, 23.056], [5.877, 0.082, 20.268], [3.945, 6.711, 22.57], [0.586, 3.794, 17.221], [9.16, 8.464, 24.53], [8.924, 5.493, 16.781], [0.311, 8.629, 14.254], [3.901, 4.966, 24.531], [6.343, 4.961, 24.58], [3.939, 3.219, 22.57], [6.701, 4.677, 19.113], [5.198, 6.712, 24.156], [7.895, 0.109, 16.406], [2.533, 4.963, 23.054], [9.315, 3.389, 20.528], [9.034, 6.835, 20.322], [3.651, 6.715, 20.309], [6.664, 3.212, 22.766], [10.451, 6.712, 24.152], [9.113, 8.904, 16.297], [8.59, 0.184, 18.63], [8.372, 1.438, 20.921], [7.892, 4.95, 20.921], [9.19, 3.211, 22.572], [1.359, 4.486, 18.9], [3.455, 1.581, 17.13], [7.781, 4.963, 23.056], [4.017, 10.085, 20.336], [9.193, 10.211, 22.572], [1.094, 4.963, 24.577], [6.335, 1.061, 17.329], [9.358, 9.98, 20.476], [1.094, 1.461, 24.583], [6.35, 8.464, 24.582], [6.667, 10.211, 22.764], [5.194, 3.213, 24.154], [5.01, 5.258, 20.015], [3.023, 3.201, 18.59], [6.669, 6.714, 22.769], [5.201, 10.211, 24.154], [1.417, 10.213, 22.768], [3.944, 10.209, 22.573], [10.473, 8.252, 20.743], [9.194, 6.714, 22.57], [7.104, 0.246, 14.706], [2.536, 8.464, 23.056], [2.53, 1.463, 23.057], [3.112, 1.429, 20.913], [2.61, 4.794, 20.884], [1.42, 6.714, 22.762], [3.715, 0.16, 18.471], [10.444, 3.211, 24.156], [0.555, 10.282, 19.315], [7.786, 8.463, 23.057], [1.101, 8.461, 24.579], [2.66, 8.508, 20.892], [9.169, 1.744, 16.226], [6.35, 4.458, 17.106], [4.313, 8.61, 17.06], [9.173, 6.463, 14.53], [5.139, 4.884, 15.563], [5.379, 1.308, 14.424], [9.842, 3.719, 15.438], [1.822, 9.8, 15.218], [5.263, 0.358, 12.486], [4.442, 6.292, 16.688], [10.287, 5.177, 20.03], [10.205, 3.164, 13.332], [1.639, 1.173, 16.556], [0.505, 2.742, 19.75], [5.563, 7.658, 11.696], [6.729, 8.606, 16.97], [3.323, 8.077, 14.74], [2.171, 10.357, 13.079], [0.024, 1.521, 17.961], [3.847, 8.85, 11.873], [2.065, 8.741, 17.23], [4.293, 2.95, 15.844], [8.188, 7.232, 16.879]]}, "structure_after_r2SCAN": {"cell_angstrom": [10.5, 10.5, 30.0], "elements": "Si O Si O O O O O O Si O O Si O O O Si O O O Si O O O Si O O O O O Si O Si Si Si Si Si Si O O O O O Si Si O O O Si O O Si O Si Si O O Si O Si O O O O Si O O O O O Si O O Hf O O O O O O O O Hf Hf O Hf O O Hf O O O O O O O O O Hf Hf Hf Hf Hf Hf Hf O Hf O O O O O Hf Hf Hf Hf O O O Hf O O O Hf O O O Hf O O O O O Hf Hf O O O O Hf O Hf O O O O Ho O U Ho Ho Ho O O O O O O O O O O Ho Ho O O U", "tags": "00101001100001000111111100000101000011100011011011010110011001000110111021122122111211212121211222121211122111121121221122221122221212211212122111111111111111111111111", "positions_angstrom": [[4.132, 8.754, 6.118], [2.688, 8.373, 5.417], [7.017, 8.044, 11.336], [7.721, 10.191, 6.48], [6.999, 9.631, 10.916], [3.812, 10.216, 6.726], [1.936, 1.716, 6.237], [4.057, 2.557, 10.481], [7.832, 7.702, 12.716], [5.612, 3.394, 6.83], [0.353, 2.418, 8.327], [10.269, 0.332, 6.833], [8.254, 7.881, 8.654], [9.499, 2.834, 10.532], [8.756, 3.938, 8.089], [3.432, 5.638, 8.537], [9.342, 2.672, 8.92], [1.941, 0.81, 10.737], [10.424, 6.692, 12.322], [6.178, 3.937, 11.105], [1.104, 7.291, 11.406], [9.924, 7.037, 18.266], [7.832, 4.99, 12.747], [1.28, 6.377, 10.099], [0.407, 1.832, 6.788], [3.043, 1.366, 8.506], [9.001, 9.326, 8.637], [4.945, 4.82, 6.407], [0.233, 7.231, 5.738], [6.685, 6.208, 14.79], [9.237, 6.753, 6.177], [3.296, 7.929, 10.058], [8.638, 3.799, 6.462], [2.546, 6.866, 9.162], [3.883, 5.871, 6.982], [1.753, 7.31, 6.264], [0.033, 7.078, 13.9], [6.986, 3.64, 12.478], [4.423, 10.433, 10.235], [9.83, 2.774, 5.961], [2.514, 5.866, 6.086], [5.71, 3.415, 8.435], [10.207, 0.727, 12.045], [1.103, -0.082, 11.82], [7.04, 8.724, 6.261], [3.688, 5.269, 14.013], [4.086, -0.109, 15.597], [8.46, 1.379, 8.442], [5.566, 2.942, 9.978], [7.933, 2.317, 12.466], [4.424, 7.41, 7.007], [7.769, 6.362, 13.58], [5.634, 8.903, 5.456], [2.736, 6.585, 13.982], [9.561, 2.247, 12.081], [9.16, 6.843, 7.8], [8.917, 5.226, 5.749], [3.323, 1.168, 10.035], [7.876, 7.356, 10.128], [3.354, 1.25, 6.938], [6.888, 8.104, 7.782], [6.043, 3.368, 13.812], [7.098, 3.296, 6.165], [4.581, 2.198, 6.426], [8.854, 0.055, 7.592], [0.886, 8.9, 11.208], [6.421, 1.572, 10.21], [1.863, 7.658, 7.884], [1.258, 6.182, 14.569], [2.442, 7.074, 12.42], [5.884, 0.281, 10.997], [8.114, 7.74, 5.514], [9.182, 1.028, 24.335], [6.964, 0.916, 19.004], [7.542, 6.128, 18.718], [6.372, 1.025, 24.385], [9.182, 4.53, 24.333], [8.004, 8.104, 20.702], [1.442, 2.776, 22.574], [3.938, 8.026, 24.336], [4.544, 7.789, 19.067], [2.176, 6.045, 18.79], [1.186, 7.935, 18.761], [10.477, 9.774, 23.962], [8.189, 2.752, 18.711], [3.938, 2.822, 20.265], [3.933, 1.032, 24.331], [5.724, 2.465, 19.472], [7.81, 1.027, 22.862], [5.919, -0.313, 20.088], [3.974, 6.275, 22.376], [0.616, 3.408, 17.085], [9.188, 8.028, 24.336], [8.873, 5.056, 16.549], [0.281, 8.6, 14.177], [3.93, 4.53, 24.337], [6.372, 4.526, 24.386], [3.967, 2.783, 22.376], [6.725, 4.276, 18.94], [5.227, 6.276, 23.962], [7.955, -0.306, 16.238], [2.561, 4.528, 22.86], [9.326, 2.96, 20.341], [9.082, 6.405, 20.148], [3.693, 6.312, 20.112], [6.693, 2.777, 22.573], [10.479, 6.277, 23.958], [9.185, 8.511, 16.254], [8.622, -0.212, 18.451], [8.375, 1.019, 20.726], [7.908, 4.524, 20.728], [9.219, 2.775, 22.379], [1.382, 4.091, 18.761], [3.524, 1.293, 16.999], [7.809, 4.527, 22.862], [4.063, 9.682, 20.148], [9.222, 9.775, 22.378], [1.123, 4.527, 24.383], [6.393, 0.727, 17.095], [9.373, 9.554, 20.289], [1.122, 1.026, 24.389], [6.379, 8.028, 24.388], [6.696, 9.776, 22.57], [5.222, 2.777, 23.96], [5.042, 4.845, 19.849], [3.042, 2.824, 18.444], [6.698, 6.278, 22.575], [5.23, 9.775, 23.96], [1.446, 9.777, 22.574], [3.972, 9.773, 22.379], [10.502, 7.828, 20.541], [9.222, 6.278, 22.376], [7.192, -0.138, 14.533], [2.565, 8.028, 22.862], [2.558, 1.027, 22.863], [3.146, 1.013, 20.718], [2.642, 4.38, 20.7], [1.448, 6.278, 22.568], [3.836, -0.182, 18.283], [10.473, 2.775, 23.962], [0.577, 9.86, 19.135], [7.814, 8.027, 22.863], [1.129, 8.025, 24.385], [2.679, 8.09, 20.689], [9.238, 1.32, 16.095], [6.332, 4.229, 16.937], [4.387, 8.385, 16.906], [9.149, 6.443, 14.488], [5.109, 4.671, 15.407], [5.549, 1.091, 14.429], [9.804, 3.3, 15.401], [1.926, 9.581, 15.101], [5.249, 0.329, 12.48], [4.409, 6.039, 16.546], [10.319, 4.748, 19.902], [10.242, 3.044, 13.303], [1.713, 0.852, 16.453], [0.521, 2.323, 19.582], [5.542, 7.582, 11.68], [6.774, 8.267, 16.85], [3.42, 7.905, 14.616], [2.189, 10.225, 13.009], [0.08, 1.096, 17.828], [3.847, 8.791, 11.866], [2.148, 8.43, 17.092], [4.348, 2.716, 15.749], [8.23, 6.85, 16.757]]}, "notes_on_the_results": {"known_limit": "Where our DFT code holds a lanthanide's 4f shell in the core, it uses pslibrary's PAW files with an added f projector. That projector was set by agreement with VASP, so a repeat in VASP isn't wholly independent. "}, "run_times": ["melt and quench of 2 cells with the learned potential PET-MAD, 64 runs (167 atoms): 2,405 to 5,706 s each on 4 vCPUs (AMD EPYC, Intel Xeon).", "r²SCAN relaxation in our DFT code, 128 runs (167 atoms): 357 to 2,439 s each on 16 vCPUs (AMD EPYC, Intel Xeon).", "HSE06 single point in our DFT code, 4 runs (167 atoms): 671 to 1,507 s each on 16 vCPUs (AMD EPYC, Intel Xeon)."]}